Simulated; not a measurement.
{"formula": "Ni7Pt2Cu", "space_group": "P-1", "property": "magnetic ground state among collinear orders", "method": {"name": "r²SCAN", "program": "dft", "known_error": "On metals of V to Ni other than oxides and halides in our tests, it told rightly whether a magnet has a net moment or is an antiferromagnet in 82 of 96, made strong magnets' net moments 14% too large on average, and gave moments to 13 of 22 that have no magnetic order. Its competing phases and elements may have used any of our builds. Put on one zero, their energies agreed within 0.13 meV per atom in nine of ten, but about one magnetic run in fifty ended in another state."}, "notes": ["The moments are spins alone, and a site's is that within a sphere whose radius is about 0.4 of its atom's shortest bond.", "A label such as Ni1 counts that element's sites, in the structure's order.", "The values with spin–orbit coupling rest on a further run, with no atom moved and the spins started along c. All the others leave it out.", "Moments that are too large can reverse the polarisation's sign, as they do in iron.", "In our tests r²SCAN made most magnetic metals' net moments too large, a few by over half. A weak moment can be several times too large, and even a large one may not be real."], "caution": "Some of these results are doubtful; see the notes after them.", "values": {"magnetic_order": "ferromagnetic", "kind_of_order_is_decided_in_this_method": true, "net_moment_μB_per_formula_unit": 5.83, "magnetisation_T": 0.58, "site_moments_μB": {"Ni1": 0.86, "Ni2": 0.82, "Ni3": 0.77, "Ni4": 0.87, "Pt": 0.27}, "spin_polarisation_at_fermi_level_percent": -60, "with_spin_orbit": {"sizes_of_spin_moments_μB": {"Ni": {"from": 0.76, "to": 0.86}, "Pt": 0.27}, "net_spin_moment_μB_per_formula_unit": 5.74}, "without_it_on_the_same_k_points": {"sizes_of_spin_moments_μB": {"Ni": {"from": 0.77, "to": 0.87}, "Pt": 0.27}, "net_spin_moment_μB_per_formula_unit": 5.81}, "list_of_orders": [{"order": "parallel spins", "energy_meV_per_magnetic_atom": 0}, {"order": "spins opposed in all of the Ni2–Ni2 pairs at 2.49 Å, none of the Ni4–Ni4 pairs at 2.51 Å, none of the Ni3–Ni3 pairs at 2.51 Å and none of the Ni3–Ni4 pairs at 2.52 Å", "energy_meV_per_magnetic_atom": 34}, {"order": "spins opposed in none of the Ni2–Ni2 pairs at 2.49 Å, all of the Ni4–Ni4 pairs at 2.51 Å, none of the Ni3–Ni3 pairs at 2.51 Å and none of the Ni3–Ni4 pairs at 2.52 Å", "energy_meV_per_magnetic_atom": 59}]}, "structure": {"cell": {"a": 4.397, "b": 4.414, "c": 6.782, "alpha": 108.59, "beta": 102.27, "gamma": 99.85}, "sites": [["Ni", "1a", 0, 0, 0], ["Ni", "2i", 0.2083, 0.4017, 0.3975], ["Ni", "2i", 0.2962, 0.5944, 0.0971], ["Ni", "2i", 0.4102, 0.8038, 0.8059], ["Pt", "2i", 0.1058, 0.2073, 0.7073], ["Cu", "1f", 0.5, 0, 0.5]], "relaxed_in": "r²SCAN", "starting_structure": "a calculated one from the Alexandria database"}, "ground_state": {"method": "r²SCAN", "program": "dft", "energy_above_hull_meV_per_atom": 38}, "notes_on_the_results": {"notes": ["By their coarse meshes of k-points, the list's energies can be several meV off.", "The polarisation is averaged over about 0.1 eV, and is negative since it favours the minority spin.", "This is the lowest state found from 36 collinear starts. The list's distances and energies, per Ni, are from rougher runs with fewer k-points, on the structure relaxed from parallel spins. With the two compared states relaxed and with the full k-points, the best other state lies 32 meV per Ni higher. The list leaves out further states, from +63 up."]}}